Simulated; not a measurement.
{"title": "H₂O₂ breaking the Si–Ge back bond of (*Ge)₂(*GeH)SiH, on Si₀.₅Ge₀.₅(100)-(2×1), with one H on each dimer atom, at site 4", "sort": "cleavage of a back bond", "process": "chemical etching, by neutral molecules or atoms in a vacuum, with no ions, light or solvent", "equation": "(*Ge)₂(*GeH)SiH + H₂O₂(g) → (*Ge)(*GeH)SiH(OH) + *Ge(OH)", "notation": "A star marks an atom that is bound to the rest of the solid, a dot a dangling bond, and (g) one molecule or atom in the gas.", "surface": "Si₀.₅Ge₀.₅(100)-(2×1), with one H on each dimer atom.", "molecules": ["H₂O₂, hydrogen peroxide"], "series": [{"series": "A molecule breaks one of a surface atom's bonds (the proton's relay: none; the surface: Si₀.₅Ge₀.₅(100)-(2×1), with one H on each dimer atom; the site: 4; the bond: to *Ge (a back bond); the atom's end groups: H; the atom's bonds to the solid: 3)", "what_changes": "the etchant", "here": "H₂O₂"}, {"series": "A molecule breaks one of a surface atom's bonds (the etchant: H₂O₂; the proton's relay: none; the surface: Si₀.₅Ge₀.₅(100)-(2×1), with one H on each dimer atom; the site: 4; the atom's end groups: H; the atom's bonds to the solid: 3; the kind of bond: one to the solid)", "what_changes": "the bond", "here": "to *Ge (a back bond)"}, {"series": "A molecule breaks one of a surface atom's bonds (the etchant: H₂O₂; the proton's relay: none; the atom's end groups: H; the atom's bonds to the solid: 3; the kind of bond: one to the solid)", "what_changes": "the surface and its site, and where an atom has unlike bonds the one that breaks", "here": "Si₀.₅Ge₀.₅(100)-(2×1), with one H on each dimer atom; site 4; (*Ge)₂(*GeH)SiH; bond to *Ge (a back bond)"}], "method": {"slab": "The slab was cut from the bulk crystal, with 7 atomic layers and an H-capped back. The lowest 2 layers and their H are held. For this record DFT relaxed all but the 32 held atoms of the slab's 80 (Ge₂₈Si₂₈H₂₄), in a periodic cell of 11.07 by 11.07 Å at 90° (1.22 nm²) that is 25 Å high. The cell's sides and the held atoms' places were set beforehand, with our DFT code, another plane-wave PAW code.", "dft": "Plane-wave PAW DFT in VASP 6.6.1, with a cutoff of 500 eV, a 2×2 mesh of k-points shifted from Γ by 0.5 and 0.5 of a step, Gaussian smearing of 0.01 eV and a dipole correction. Each gas is one molecule in a box, at the same cutoff. The PAW datasets are VASP's Ge_GW, Ge_d, H_GW, O_GW_new and Si, whose projectors are applied in real space on slabs. Of an element's two, the one with the d shell as valence is for its atoms in the bonds that the search named, those that leave, those bound to N, O or F before the step, and a gas's. Structures were converged on r²SCAN+rVV10's own forces, to 0.03 eV/Å unless a doubt says otherwise, by our optimiser, in which a learned potential only chooses the next point. Each energy is then a single point from a fresh start, with its total moment held at a whole number. Where a closed shell on a slab had orbitals that polarise easily, or a narrow gap, a start with opposed moments was tried too, and a triplet if that won, if the gap was narrow or, in r²SCAN+rVV10, if one atom had filled and empty levels close together. A molecule with a small gap was tried at other total moments. Other methods began from r²SCAN+rVV10's moments, and on a slab kept an open shell's total. The lowest state is given, and that search can miss a lower one. The values in HSE06-D3(BJ), rev-vdW-DF2 and RPBE are such single points on r²SCAN+rVV10's structures, and not those methods' own minima or saddles. RPBE has no dispersion term, so can put a state that dispersion binds, as it does a large adsorbed molecule, far too high. Short launches in RPBE start each run, seed its spins, and print the charges of r²SCAN+rVV10's orbitals, which they then hold still. Their energies and forces, of which VASP can warn, aren't used. HSE06's exact exchange is on VASP's coarser grid (PRECFOCK = Fast), which by an estimate puts about 1% of such cases off by 0.02 to 0.05 eV, or over 10% of a small value.", "search": "Paths were searched with the potential PET-MAD (PET-MAD-S 1.6, learned from r²SCAN without spin), with D3(BJ) added. From 2 choices of reacting atoms it relaxed 112 poses with the bonds half made, tried to climb from 16 of them to saddles, and drove the bonds from 26 other starts, and found 6 paths, repeats included. One of the lowest paths was then tried in DFT. A path, or another reaction altogether, may exist. Beside those counts, a second search from 40 new starts, with another learned potential, offered DFT no further path. Paths that begin after some other reaction were refused. That was so for 10 of the first search's tries, so another reaction may come first. Products with no other broken bond were also sought from every side of the bond. In a further try DFT led the etchant to the bond along 1 open line, which PET-MAD had helped to choose. On a line, one of the etchant's atoms was held near points 0.2 Å apart while the rest relaxed roughly, and was then let go. Saddles were sought freely from the humps of any line that ended as asked. Of 1 start, none gave the step's new bonds with no other change, and none took the etchant to another atom or bond.", "zero_point_terms": "They are harmonic, from the vibrations of 14 atoms at and around the reacting bonds, with all the others held. DFT's are from central differences of 0.03 Å, which soften the turning of an X–H, so that a free H₂'s or HF's reads up to about 200i cm⁻¹. "}, "known_errors": ["Where 17 saddles from the same search were set against experiments, mostly for small molecules on silicon and metals, r²SCAN+rVV10's energy from the gas was off by 0.38 eV on average (70% of their mean size), and too low in 16. Against seven measured activation energies of eliminations from silanes, halodisilanes and germanes in the gas, r²SCAN+rVV10 with zero-point terms was off by 0.18 eV on average (8%), and missed our mark on the changes between like reactions (0.28 eV off, or about 100% of their mean size). On those molecules ωB97M-V (7%) and CCSD(T) (5%) met our marks. The highest step of one atom's removal didn't predict the measured activation energies of eight whole etches of Si and SiO₂, and missed our mark. Three of those, all by halogens or their atoms, had a stage for which no path to a stable product was found, and the other five were off by 0.8 eV on average (about 80%). These checks, and any counts of repeated searches, are from calculations in our DFT code, another code. The quickest 26 of 28 steps that were searched afresh in both codes had the same sort of outcome, though in one a search found only a part of the path. Their r²SCAN+rVV10 barriers and other energies differed by a mean 0.018 eV (under 2%), and by at most 0.05 eV but for two reaction energies (0.13 and 0.28 eV), whose searches probably found different products. The other 2 weren't compared.", "In a random 44 steps with a whole barrier, a harder search from another seed moved that by a mean 0.04 eV (3%), and lowered no highest saddle by over 0.05 eV, but in two it found only a barrier 0.3 or 0.5 eV (5 or 48%) higher. Of eight with a partial or stray path, it lowered one by 1.05 eV (75% of those barriers' mean). Of 11 with no barrier, it gave a saddle in one. ", "Energies are electronic ones, extrapolated to no smearing, with no zero-point, thermal or entropy terms and no spin–orbit coupling. They hold for this slab and coverage, and the slab's size wasn't varied for this case."], "doubts": ["In this step both of the molecule's halves form new bonds. A step in which one atom is taken and the rest escapes as a radical wasn't searched, and may be easier.", "The alloy is one random arrangement, with each layer half Ge and every dimer Si–Ge, whereas Ge gathers at a real face."], "reacting_bonds": {"mechanism_searched": "The reacting Si atom gains OH, and the Ge atom from which it parts gains OH.", "where_the_product's_search_began": "directly", "bonds_to_form": ["Si53–O81", "Ge45–O82"], "bonds_to_break": ["O81–O82", "Si53–Ge45"]}, "outcome": "No path for this step was found, so the barrier is unknown. The search ended thus: “It reacted in another way first.” The product is the lowest that a separate search with the potential found, relaxed by DFT.", "values": [{"quantity": "barrier", "definition": "No path was found.", "eV": null}, {"quantity": "adsorption energy", "definition": "The energy of the adsorbed complex less that of the reactants apart. It's negative where the gas binds, before it reacts. Only places near the reacting sites were searched.", "eV": {"r²SCAN+rVV10": -0.32, "HSE06-D3(BJ)": -0.28, "rev-vdW-DF2": -0.29, "RPBE": 0.11}, "agreement": "The slab's 3 methods with dispersion agree on the sign, and span 0.04 eV, or 12% of r²SCAN+rVV10's value. RPBE, without dispersion, has the opposite sign to r²SCAN+rVV10.", "zero_point_term_to_add_eV": {"r²SCAN+rVV10": 0.03}}, {"quantity": "reaction energy", "definition": "The energy of the surface after the step less that of the reactants apart. It's negative where the step releases energy.", "eV": {"r²SCAN+rVV10": -3.75, "HSE06-D3(BJ)": -3.55, "rev-vdW-DF2": -3.48, "RPBE": -2.81}, "agreement": "The slab's 3 methods with dispersion agree on the sign, and span 0.27 eV, or 7% of r²SCAN+rVV10's value. RPBE, without dispersion, has the same sign as r²SCAN+rVV10.", "zero_point_term_to_add_eV": {"r²SCAN+rVV10": 0.06}}], "states": {"about": "All of these are r²SCAN+rVV10's, unless a key names another method. An atom's number is its place in the cell, and a bonded neighbour is any atom within about 1.3 times the sum of the covalent radii, which at a saddle can be a mere contact. Energies count from the surface before the step, with any arriving gas far away. Stiff vibrations are the harmonic ones above 1300 cm⁻¹, of the atoms around the reacting bonds alone. A slab's gap and edges are those of the whole thin slab at its k-points, surface states and underside included, so they aren't the material's own. Those points omit Γ, so they can overstate even the slab's gap, and serve only to compare states. Where a molecule has no bound empty level, its LUMO is a state of its box. The dipole is the whole cell's, and is positive where its positive end is on top. Bader's charges are left out where their basins were doubtful, and on a slab with covalent bonds between like atoms, where their signs can mislead. Hirshfeld's are on another scale, and are usually several times smaller. ", "in_order": [{"state": "the surface before the step", "is": "a minimum", "lengths_Å": {"Si53–Ge45": 2.39}, "stiff_vibrations_per_cm": [2078, 2085, 2160], "bonded_neighbours_Å": {"Ge45": "Si53 2.39, Si37 2.40, Si40 2.44, Ge52 2.45", "Si53": "H77 1.49, Ge46 2.38, Ge45 2.39, Ge50 2.45"}, "hirshfeld_charges_e": {"Ge45": -0.01, "Si53": 0.08}, "gap_eV": {"r²SCAN+rVV10": 1.68, "HSE06-D3(BJ)": 2.07}, "band_edges_from_the_vacuum_eV": {"r²SCAN+rVV10": {"highest_filled": -5.06, "lowest_empty": -3.38}, "HSE06-D3(BJ)": {"highest_filled": -5.27, "lowest_empty": -3.2}}, "dipole_e_Å": 0.01}, {"state": "the arriving gas", "is": "a molecule of H₂O₂", "lengths_Å": {"O81–O82": 1.45}, "stiff_vibrations_per_cm": [1326, 1430, 3721, 3733], "bonded_neighbours_Å": {"O81": "H83 0.97, O82 1.45", "O82": "H84 0.97, O81 1.45"}, "hirshfeld_charges_e": {"O81": -0.16, "O82": -0.16}, "homo_lumo_gap_eV": {"r²SCAN+rVV10": 5.91, "HSE06-D3(BJ)": 7.35}}, {"state": "the adsorbed complex", "is": "a minimum off the path, the lowest that was found with the gas whole, which may lie at another site", "energy_eV": -0.32, "lengths_Å": {"O81–O82": 1.45, "H84–H77": 1.85, "H83–Ge56": 2.84}, "stiff_vibrations_per_cm": [1345, 1414, 2077, 2086, 2112, 3621, 3633], "bonded_neighbours_Å": {"Ge56": "H80 1.56, Si48 2.41, Si51 2.45, Ge41 2.45", "H77": "Si53 1.50", "O81": "H83 0.97, O82 1.45", "O82": "H84 0.97, O81 1.45", "H83": "O81 0.97", "H84": "O82 0.97"}, "hirshfeld_charges_e": {"Ge56": 0.06, "H77": -0.07, "O81": -0.13, "O82": -0.15, "H83": 0.12, "H84": 0.13}, "gap_eV": {"r²SCAN+rVV10": 1.68, "HSE06-D3(BJ)": 2.07}, "dipole_e_Å": -0.08}, {"state": "the surface after the step", "is": "a minimum", "energy_eV": -3.75, "lengths_Å": {"Si53–O81": 1.68, "Ge45–O82": 1.91, "O81–O82": 2.34, "Si53–Ge45": 3.58}, "stiff_vibrations_per_cm": [1857, 2058, 2061, 3677, 3833], "bonded_neighbours_Å": {"Ge45": "O82 1.91, Si37 2.39, Si40 2.42, Ge52 2.43", "Si53": "H77 1.54, O81 1.68, O82 1.93, Ge46 2.43, Ge50 2.44", "O81": "H83 0.96, Si53 1.68", "O82": "H84 0.97, Ge45 1.91, Si53 1.93"}, "hirshfeld_charges_e": {"Ge45": 0.15, "Si53": 0.23, "O81": -0.3, "O82": -0.22}, "gap_eV": {"r²SCAN+rVV10": 1.78, "HSE06-D3(BJ)": 2.19}, "band_edges_from_the_vacuum_eV": {"r²SCAN+rVV10": {"highest_filled": -4.99, "lowest_empty": -3.21}, "HSE06-D3(BJ)": {"highest_filled": -5.22, "lowest_empty": -3.03}}, "dipole_e_Å": 0.07, "other_bonds_since_the_reactants": "Si53–O82 formed"}]}, "structures": {"about": "Positions in Å of the reacting groups and the atoms that hold them, with the vacuum along +z. The minima and saddles are r²SCAN+rVV10's. The slab is periodic in its plane, so two bonded atoms may be printed a cell apart.", "the surface before the step": "Si37 8.28 5.54 12.37; Si40 11.11 2.76 12.59; Ge45 9.64 4.24 13.86; Ge46 12.35 6.98 13.94; Ge50 8.80 7.78 15.14; Ge52 7.78 3.32 15.17; Si53 10.52 6.05 15.15; H77 10.86 5.65 16.54", "the surface after the step": "Si37 8.29 5.61 12.38; Si40 11.13 2.71 12.53; Ge45 9.50 4.05 13.73; Ge46 12.33 7.00 14.05; Ge50 8.71 7.86 15.23; Ge52 7.67 3.25 15.14; Si53 10.73 6.66 15.85; H77 11.20 7.99 16.47; O81 10.85 5.80 17.29; O82 10.42 4.88 15.18; H83 11.11 6.37 18.02; H84 10.36 4.32 15.97"}, "run_times": ["search for the step's paths with the learned potential PET-MAD and D3(BJ), 2 runs (84 atoms): 2,790 to 4,416 s each on 16 vCPUs (AMD EPYC, Intel Xeon).", "starts for a second search with the learned potential PET-MAD and D3(BJ), 2 runs (84 atoms): 164 to 302 s each on 8 vCPUs (AMD EPYC, Intel Xeon).", "searches for saddles and their ends with a learned potential, and not DFT, 2 runs (84 atoms): 147 to 191 s each on one shared H100.", "r²SCAN+rVV10 relaxation in VASP, with the learned potential PET-MAD choosing the steps, 13 runs (80 to 84 atoms): 366 to 1,087 s each on 32 vCPUs (AMD EPYC, Intel Xeon).", "r²SCAN+rVV10 single point in VASP, after a rough start in RPBE, 16 runs (80 to 84 atoms): 217 to 1,095 s each on 32 vCPUs (AMD EPYC, Intel Xeon).", "r²SCAN+rVV10 relaxation of a molecule in VASP, with the learned potential PET-MAD choosing the steps (4 atoms): 272 s on 8 vCPUs (AMD EPYC).", "r²SCAN+rVV10 single point of a molecule in VASP, after a rough start in RPBE (4 atoms): 99 s on 8 vCPUs (AMD EPYC).", "r²SCAN+rVV10 search for saddles and their ends in VASP, with the learned potential PET-MAD choosing the steps, 2 runs (84 atoms): 7,526 to 14,641 s each on 32 vCPUs (AMD EPYC, Intel Xeon).", "search for the lowest product with the learned potential PET-MAD and D3(BJ) (84 atoms): 309 s on 16 vCPUs (AMD EPYC).", "rev-vdW-DF2 single point of a molecule in VASP, after a rough start in RPBE (4 atoms): 37 s on 8 vCPUs (AMD EPYC).", "RPBE single point of a molecule in VASP, after a rough start in RPBE (4 atoms): 22 s on 8 vCPUs (AMD EPYC).", "HSE06-D3(BJ) single point of a molecule in VASP, after a rough start in RPBE (4 atoms): 30 s on 8 vCPUs (AMD EPYC).", "rev-vdW-DF2 single point in VASP, after a rough start in RPBE, 6 runs (80 to 84 atoms): 224 to 703 s each on 16 vCPUs (AMD EPYC, Intel Xeon).", "RPBE single point in VASP, after a rough start in RPBE, 6 runs (80 to 84 atoms): 127 to 677 s each on 16 vCPUs (AMD EPYC, Intel Xeon).", "HSE06-D3(BJ) single point in VASP, after a rough start in RPBE, 6 runs (80 to 84 atoms): 606 to 5,304 s each on 32 vCPUs (AMD EPYC, Intel Xeon).", "r²SCAN+rVV10 force constants by finite differences in VASP, 6 runs (80 to 84 atoms): 6,679 to 11,239 s each on 32 vCPUs (AMD EPYC, Intel Xeon).", "r²SCAN+rVV10 force constants by finite differences in VASP (4 atoms): 442 s on 8 vCPUs (AMD EPYC).", "search for open lines to the bond with the learned potential PET-MAD and D3(BJ) (84 atoms): 829 s on 16 vCPUs (AMD EPYC).", "r²SCAN+rVV10 search for a direct attack in VASP, with the learned potential PET-MAD choosing the steps (84 atoms): 3,729 s on 32 vCPUs (AMD EPYC).", "search for an intact product with the learned potential PET-MAD and D3(BJ) (84 atoms): 280 s on 16 vCPUs (Intel Xeon)."]}